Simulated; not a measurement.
{"formula": "Y2Ir3CuGe4", "space_group": "P-4m2", "property": "optical response and colour of a metal", "method": {"name": "r²SCAN", "program": "dft", "known_error": "In our tests on 21 metals, its reflectance near 633 nm missed the measured one by 4 percentage points in the median, but by 19 to 28 in copper, TiN and AuAl₂, and in an earlier test by 38 in VN."}, "notes": ["The spectrum is that of independent particles, without local fields or spin–orbit coupling. The free electrons' damping isn't calculated, but taken as 0.1 eV. The transitions between bands are smeared by 0.1 eV, and their lifetimes, which would smooth peaks and dips, are left out.", "A reflectance is a flat surface's at normal incidence, and the colour is that of its mirror reflection in daylight. They and ε are means over polarisations. The film is free-standing and has that mean ε, and the sunlight is AM1.5G. The sphere is far smaller than the wavelength, and a value for a range is a mean over photon energy.", "The lowest plasmon is taken as the first energy at which ε₁ rises through zero with an ε₂ under 2, or under 5 if that zero is sharp. The strongest peak of energy loss can lie far higher. Over 8 eV ε₁ often grazes zero, so the plasmon can be many eV wide, and another zero could have counted. Its energy hasn't been tested against measurement."], "values": {"unscreened_plasma_energy_of_free_electrons_eV": 4.22, "least_unscreened_plasma_energy_over_polarisations_eV": 2.36, "polarisation_of_plasmon_and_onset": "across c", "lowest_plasmon_eV": 18.37, "interband_onset_eV": null, "reflectance_percent": {"450 nm": 37, "550 nm": 46, "633 nm": 57, "650 nm": 60}, "permittivity_at_633_nm": {"ε1": -6.1, "ε2": 11}, "interband_ε2": {"0.5 eV": 61, "0.75 eV": 65, "1 eV": 42, "1.25 eV": 30, "1.5 eV": 25, "2 eV": 10, "3 eV": 9.6, "5 eV": 7.1}, "plasmonic_quality_−ε1/ε2_at_633_nm": 0.57, "colour_CIELAB": {"L*": 75, "a*": 5, "b*": 11, "C*": 12}, "sunlight_absorbed_by_an_opaque_piece_percent": 40, "daylight_through_a_10_nm_film_percent": 41, "width_of_hyperbolic_range_eV": 0.0, "absorption_of_a_small_sphere_in_water_um2_per_um3": {"400 to 700 nm": 23, "700 to 1350 nm": 4.9}, "mean_interband_ε2_from_800_to_2500_nm": 44}, "structure": {"cell": {"a": 4.183, "c": 10.1}, "sites": [["Y", "2g", 0, 0.5, 0.2533], ["Ir", "1a", 0, 0, 0], ["Ir", "2g", 0, 0.5, 0.6293], ["Cu", "1b", 0.5, 0.5, 0], ["Ge", "1c", 0.5, 0.5, 0.5], ["Ge", "1d", 0, 0, 0.5], ["Ge", "2g", 0, 0.5, 0.8679]], "relaxed_in": "r²SCAN", "starting_structure": "a calculated one from the Alexandria database"}, "ground_state": {"method": "r²SCAN", "program": "dft", "energy_above_hull_meV_per_atom": 53, "magnetic_order": "none"}, "notes_on_the_results": {"notes": ["The free electrons' plasma energy is 4.22 eV (4.9 across c and 2.4 along c). The plasmon is given for light polarised across c, where the crystal conducts best. That polarisation's ε₁ first rises through zero at 2.39 eV, but with an ε₂ of 8.7 that is too damped to count as a plasmon. The lowest zero that is sharp, or has little loss, is the plasmon at 18.37 eV.", "For light polarised across c, the ε₂ of the transitions between bands is already over 1 at 0.3 eV, the lowest energy that is looked at, so no onset is given. A clear window, in which it stays under 1 just above the plasmon, is looked for only where the plasmon lies under 5 eV.", "At 633 nm, by axis, ε is −4.3 + 9.6i across c and −9.7 + 13i along c. Depending on the polarisation, it reflects 53% across c and 66% along c, a contrast of 13 points.", "The absorption of a small sphere of it in water has no strong, clear peak between 0.5 and 5 eV, but rises to 49 μm² per μm³ by 5 eV. The sphere's plasmon needs ε₁ near −3.5 and a small ε₂.", "From 6.63 eV to 7.48 eV, ε₁ is negative for one polarisation and positive for another, and that is the widest of several such stretches. But to count as hyperbolic it has to be larger in size than ε₂ in both, and no such range is 0.05 eV wide. Within that stretch it comes nearest at 7.01 eV, where ε is 0.82 + 8.1i across c and −0.77 + 7.4i along c."]}, "run_times": {"this_property": ["r²SCAN single point with independent-particle optics (10 atoms, 384 k-points, 192-point k-mesh for the optics, 155 bands, k·p interpolation between the k-points): 1.7 min on 4 vCPUs (AMD EPYC)."]}}